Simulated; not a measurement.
{"formula": "Ba2PtHfO6", "space_group": "Fm-3m", "property": "surface energy and band edges", "of": {"face": "(1 1 0)", "termination": "half a plane of O, with Ba2PtHfO2 at 1.45 Å beneath it as cut"}, "method": {"name": "r²SCAN on a slab, with HSE06 for the band edges that are marked so", "program": "dft", "known_error": "In our tests on ten faces, ionisation energies were on average 0.4 eV off in HSE06 and 0.8 in r²SCAN, and up to 1.1 and 1.7 too low (MgO), and seven faces' affinities 0.3 and 0.4 eV off on average, and up to 0.9 and 1.2; the surface energy is untested."}, "notes": ["The band edges are the crystal's own, and leave out the face's states in the gap.", "The cut leaves half of one plane on each side, and a face that ends in a whole plane can have very different values.", "The cut breaks 25.3 Ba–O (2.89 Å), 4.2 Hf–O (2.07 Å) and 4.2 Pt–O (2.03 Å) bonds per nm², for the two new faces together.", "The slab is bare and stoichiometric. A learned potential (PET-OMat) chose its cut and starting positions, from which r²SCAN relaxed it, with its middle held. A reconstruction may have been missed.", "The remaining notes are on the crystal's structure and ground state.", "In our tests on compounds of Rh, Ir, Pd, Pt or Au with oxygen or a halogen, the gap in r²SCAN was typically 30 to 50% narrower than HSE06's, which may itself be too wide.", "With spin–orbit coupling a gap in r²SCAN is usually too narrow, so it needn't be nearer the real one than the gap without."], "caution": "Some of these results are doubtful; see the notes after them.", "structure": {"cell": {"a": 8.187}, "sites": [["Ba", "8c", 0.25, 0.25, 0.25], ["Pt", "4a", 0, 0, 0], ["Hf", "4b", 0.5, 0.5, 0.5], ["O", "24e", 0.2474, 0, 0]], "relaxed_in": "r²SCAN", "starting_structure": "a calculated one from the Alexandria database", "slab": {"atoms": 60, "thickness_A": 17.4, "surface_cell": {"a": 5.79, "b": 8.19, "gamma": 90.0}}}, "values": {"surface_energy_J_per_m2": 1.67, "ionisation_energy_eV": 5.84, "electron_affinity_eV": 3.73, "ionisation_energy_hse06_eV": 6.69, "electron_affinity_hse06_eV": 3.23, "gap_at_face_eV": 0.79, "filled_surface_states_above_valence_top_eV": 0.21, "empty_surface_states_below_conduction_bottom_eV": 1.12, "tensile_surface_stress_averaged_over_directions_N_per_m": 0.7, "outer_atoms_move_out_from_slab_middle_A": {"O": {"least": -0.33, "greatest": -0.15}}}, "ground_state": {"method": "r²SCAN", "program": "dft", "energy_above_hull_meV_per_atom": 0, "magnetic_order": "none"}, "notes_on_the_results": {"notes": ["The surface stress isn't converged with thickness: a thinner slab gives 0.4 N/m.", "The values leave out spin–orbit coupling, which takes the crystal's gap from 2.11 to 2.01 eV, and can move both band edges."]}, "run_times": {"this_property": ["The learned potential PET-OMat, first guess at the structure, which DFT may not use (10 atoms): 7 s on 4 vCPUs (Intel Xeon).", "The learned potential PET-OMat, screening and relaxations of candidate slabs, 3 runs (at most 128 atoms): from 75 s (1 face) to 5.3 min (8 faces) on 16 vCPUs (AMD EPYC), summing to 8.4 min.", "r²SCAN single point, 9 runs: from 13 s (10 atoms, 96 k-points) to 1.7 min (10 atoms, 1,600 k-points) on 4 vCPUs (Intel Xeon), summing to 6.4 min.", "r²SCAN single point, 7 runs (cell with vacuum): from 19 s (50 atoms, 25 k-points) to 74 s (100 atoms, 15 k-points) on 16 vCPUs (Intel Xeon), summing to 4.3 min.", "r²SCAN relaxation in a fixed cell, 6 runs (cell with vacuum): from 12 s (30 atoms, 9 k-points, 6 steps) to 94 s (100 atoms, 12 k-points, 8 steps) on 16 vCPUs (Intel Xeon), summing to 4.4 min.", "r²SCAN single point with band energies, 3 runs (cell with vacuum): from 47 s (50 atoms, 25 k-points, bands at 17 k-points) to 3.0 min (100 atoms, 15 k-points, bands at 18 k-points) on 16 vCPUs (Intel Xeon), summing to 5.5 min.", "r²SCAN single point with band energies (10 atoms, 4×4×4 k-mesh, bands at 1 k-point): 7 s on 4 vCPUs (Intel Xeon).", "HSE06 single point (10 atoms, 4×4×4 k-mesh): 16 s on 16 vCPUs (AMD EPYC).", "HSE06 single point, 3 runs (cell with vacuum): from 56 s (40 atoms, 6 k-points) to 2.0 min (60 atoms, 6 k-points) on 16 vCPUs (Intel Xeon), summing to 4.2 min.", "Together these used 7.6 vCPU-hours.", "These runs were for 3 cuts of its faces together."]}}